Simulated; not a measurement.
{"formula": "TbScO3", "space_group": "Pnma", "property": "relaxed structure and ground state", "method": {"name": "B3LYP", "program": "our DFT code", "in_general": "The crystal is relaxed with density functional theory in our DFT code, a plane-wave PAW code, using B3LYP, a hybrid functional that was fitted to molecules, with a fifth of exact exchange, with spin. DFT starts from a learned potential's guess (PET-MAD or PET-OMat) where that lies near the starting structure, and from the starting structure too where the guess goes far. A few collinear magnetic orders are tried wherever a moment survives, and the relaxation keeps the starting symmetry unless such an order lowers it. All this is at 0 K, for perfectly ordered crystals, without zero-point energy, spin–orbit coupling, a Hubbard U or long-range dispersion forces. Here r²SCAN relaxes each crystal first and searches its magnetic orders. B3LYP then relaxes it again on a coarser k-mesh, and its energy is corrected to the usual mesh by the change that r²SCAN shows between the two. In HSE06, where we tested it, that leaves an error of about 2 meV per atom in an insulator, and up to 20 in a metal. Where both functionals give a crystal no moments and a gap of over 0.15 eV, and r²SCAN shows that the coarser mesh displaces its structure, that is corrected in the same way.", "caveats": ["Holding 4f in the core can leave false steps in formation energy against La and Lu, which keep it in the valence. We haven't measured them in B3LYP. A frozen 4f shell overstates the lanthanides' contraction. In our r²SCAN tests against measured cells, insulators' volumes were typically 2% too large with Pr or Nd and 1 to 2% too small with Dy to Tm, against 0.5% too large with Y, La or Lu.", "Tb's filled 4f level can really lie above the anions' bands, and narrow the gap greatly. Tb₂O₃'s measured optical gap is 3.8 eV (quoted by Gillen et al., arXiv:1208.0503), while in our test HSE06 gave 5.1 with that shell frozen.", "Our PAW files hold the 4f electrons of Tb in the core, as those of a trivalent ion, so its 4f moments and levels are left out unless a method treats that shell by name."]}, "notes": ["Tb is calculated as trivalent, with its 4f electrons held in the core, so their moment and levels are left out. Its PAW file is pslibrary's, regenerated by Quantum ESPRESSO 7.5's atomic code with an added f projector that was set by agreement with VASP."], "structure": {"cell": {"a": 5.754, "b": 8.003, "c": 5.477}, "sites": [["Tb", "4c", 0.0608, 0.25, 0.4803], ["Sc", "4a", 0, 0, 0], ["O", "4c", 0.4454, 0.25, 0.6269], ["O", "8d", 0.1957, 0.5668, 0.6934]], "relaxed_in": "B3LYP", "starting_structure": "a measured one from the Crystallography Open Database", "before_relaxation": {"space_group": "Pnma", "cell": {"a": 5.729, "b": 7.917, "c": 5.465}, "sites": [["Tb", "4c", 0.0595, 0.25, 0.4836], ["Sc", "4a", 0, 0, 0], ["O", "4c", 0.4449, 0.25, 0.6202], ["O", "8d", 0.2007, 0.5564, 0.6918]]}}, "values": {"volume_Å3_per_atom": 12.61, "density_g_per_cm3": 6.63, "formation_energy_eV_per_atom": -3.875, "band_gap_eV": 6.55, "least_direct_gap_eV": 6.55, "magnetic_order_without_4f_moments": "none"}, "measured": ["Measured at an unlisted temperature: a = 5.729 Å, b = 7.917 Å and c = 5.465 Å (Liferovich and Mitchell, Journal of Solid State Chemistry 177, 2188, 2004; COD 1534045). The relaxed volume is 1.8% larger. In the measured cell, the relaxed fractional coordinates put every atom within 0.09 Å of its measured place."], "notes_on_the_results": {"notes": ["Relaxed TbScO₃: space group Pnma, 20 atoms in the primitive cell, 12.61 Å³ per atom, 6.63 g/cm³", "Neighbours: Tb has 8 O (6 at 2.25 to 2.57 and 2 at 2.90 Å) [1 more O at 3.39 Å]. Sc has 6 O (2 at 2.09, 2 at 2.12 and 2 at 2.14 Å) [ScO₆ octahedron, angles 87 to 93°]. O1 has 2 Sc at 2.14 Å and 2 Tb at 2.25 and 2.35 Å. O2 has 2 Sc at 2.09 and 2.12 Å and 3 Tb (1 at 2.29, 1 at 2.57 and 1 at 2.90 Å). The shortest Tb–Sc distance is 3.23 Å, Tb–Tb 3.83 Å and Sc–Sc 3.97 Å.", "Formation energy: −3.875 eV per atom, from hcp Tb (space group P6_3/mmc, with weak ferromagnetic 5d moments in B3LYP), hcp Sc (space group P6_3/mmc, ferromagnetic in the lowest state that our search found in B3LYP, unlike the real metal) and O₂ molecules.", "Holding 4f in the core can leave false steps in formation energy against La and Lu, which keep it in the valence. We haven't measured them in B3LYP. A frozen 4f shell overstates the lanthanides' contraction. In our r²SCAN tests against measured cells, insulators' volumes were typically 2% too large with Pr or Nd and 1 to 2% too small with Dy to Tm, against 0.5% too large with Y, La or Lu. Tb's filled 4f level can really lie above the anions' bands, and narrow the gap greatly. Tb₂O₃'s measured optical gap is 3.8 eV (quoted by Gillen et al., arXiv:1208.0503), while in our test HSE06 gave 5.1 with that shell frozen.", "Magnetism: no moments. Tb's 4f moment is left out, since its 4f electrons are held in the core.", "r²SCAN had relaxed the crystal to 12.31 Å³ per atom.", "Band gap (B3LYP): 6.55 eV, direct, at Γ. On this structure r²SCAN's gap is 5.03 eV, and direct."]}, "run_times": {"this_calculation": ["Our DFT code, r²SCAN single point, 4 runs (20 atoms): from 5 s (18 k-points) to 19 s (36 k-points, spin-polarised) on 4 vCPUs (AMD EPYC), summing to 54 s.", "Our DFT code, r²SCAN relaxation (20 atoms, 36 k-points, 6 steps): 21 s on 4 vCPUs (AMD EPYC).", "Our DFT code, B3LYP relaxation (20 atoms, 18 k-points, 7 steps): 3.2 min on 16 vCPUs (AMD EPYC).", "Our DFT code, r²SCAN single point with band energies (20 atoms, 36 k-points, bands at 70 k-points): 10 s on 16 vCPUs (AMD EPYC).", "Our DFT code, r²SCAN single point with band energies (20 atoms, 36 k-points, bands at 4 k-points): 6 s on 4 vCPUs (AMD EPYC).", "Our DFT code, B3LYP single point with band energies (20 atoms, 24 k-points, bands at 1 k-point): 57 s on 16 vCPUs (Intel Xeon).", "Together these used 75 vCPU-minutes."]}}